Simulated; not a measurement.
{"formula": "BaVSe3", "space_group": "P2_1/m", "property": "refractive index and optical absorption", "method": {"name": "r²SCAN+rVV10 by independent particles, moved to HSE06's gap, without excitons, local fields, phonons or spin–orbit coupling", "program": "dft", "known_error": "We have no test on magnets, and in our tests on 54 other crystals with direct gaps over 1.2 eV, it missed the refractive index measured below the gap by 3% on average."}, "notes": ["In a magnet one shift for all transitions is crude, and those within an ion's own shell, which colour many such crystals, are missing.", "HSE06 can open a false gap in a magnetic chalcogenide, pnictide or intermetallic compound of V, Cr, Fe, Co or Ni that is really a metal, or make a real gap far too wide: in one of our tests three times the measured one.", "The onsets share the error of HSE06's gap. In our tests on 44 magnetic insulators of 3d metals, HSE06 missed the measured gap, mostly an edge of absorption, by 0.7 eV on average, and was usually too wide.", "The remaining notes are on the crystal's structure and ground state.", "Without a U, the gap in r²SCAN+rVV10 of a compound with moments on an open d shell can be several times too narrow.", "r²SCAN+rVV10 can choose the wrong magnetic order, or give one to a crystal that really has none."], "caution": "The crystal's structure or ground state is in some doubt; see the notes after the results.", "structure": {"cell": {"a": 6.44, "b": 6.765, "c": 6.656, "beta": 109.94}, "sites": [["Ba", "2e", 0.2121, 0.25, 0.3044], ["V", "2e", 0.5817, 0.25, 0.9509], ["Se", "2e", 0.8565, 0.25, 0.8116], ["Se", "4f", 0.3257, 0.5071, 0.7521]], "relaxed_in": "r²SCAN+rVV10", "starting_structure": "a calculated one from the Alexandria database"}, "values": {"refractive_index_at_long_wavelengths": 2.99, "electronic_permittivity": 8.95, "refractive_index_at_589_nm": 3.44, "refractive_index_at_589_nm_by_polarisation": {"at 45° from a": 3.15, "at 26° from c": 3.5, "along b": 3.65}, "birefringence_at_long_wavelengths": 0.448, "birefringence_at_589_nm": 0.504, "abbe_number": null, "onset_of_direct_absorption_at_1_per_μm_eV": 1.26, "onset_above_band_gap_eV": 0.15, "onset_of_direct_absorption_at_10_per_μm_eV": 1.39, "direct_absorption_at_589_nm_per_μm": 15, "efficiency_of_an_ideal_solar_cell_0.5_μm_thick_by_direct_absorption_percent": 28.6}, "ground_state": {"method": "r²SCAN+rVV10", "program": "dft", "energy_above_hull_meV_per_atom": 26, "magnetic_order": "ferromagnetic", "kind_of_order_is_decided_in_this_method": false}, "notes_on_the_results": {"notes": ["Every transition is moved up by 0.40 eV, which makes the least direct gap 1.18 eV, as in HSE06. The band gap in HSE06 is 1.11 eV, and without phonons nothing is absorbed between the two.", "The transition across r²SCAN+rVV10's least direct gap, at Γ, is weak: its Kane energy 2|p|²/m is 0.01 eV, as a mean over polarisations. The first transition at that point whose mean Kane energy is 1 eV or more lies 1.97 eV higher.", "The polarisations' onsets lie close together: their spread, from where one reaches 1 per μm to where all do, is 0.08 eV.", "Up to 8 eV, the mean ε₂, smoothed by 0.1 eV, has peaks of 9.0 at 3.1 eV, 7.0 at 4.6 eV and 6.6 at 6.6 eV.", "Light of 589 nm lies above the direct gap, so the index there is the real part of a complex one, which we haven't tested and which can change fast with the wavelength. The mean index doesn't rise from 656 nm to 486, where it is 3.20 and 3.10, so it has no Abbe number.", "Sunlight (AM1.5G) offers 44.1 mA/cm² above the band gap of 1.11 eV, of which a film 500 nm thick on a mirror, with no reflection at its front, absorbs 38.2 by direct transitions. With only the radiative loss of a perfect absorber with that gap, a film's efficiency would be 28.6%.", "The remaining notes are on the crystal's structure and ground state.", "The crystal's relaxation began in space group P2_1/c with 20 atoms in the primitive cell, and ended within 0.03 Å of the higher symmetry of space group P2_1/m.", "The crystal lies 26 meV per atom above another structure of this formula, one from the Materials Project in space group Cmc2_1.", "Another structure of this formula, a measured one (COD 1521756) in space group P6_3/mmc, lies 12 meV per atom below the crystal.", "The magnetic order is undecided, since the lowest states are too close to rank with confidence.", "The gap depends on the order: in r²SCAN+rVV10 and on the same k-points, another state, with opposed spins and no net moment, has a gap that is 0.09 eV wider."]}, "run_times": {"this_property": ["HSE06 single point with band energies, 2 runs (10 atoms, 36 k-points, bands at 12 k-points, spin-polarised): 64 to 67 s each on 16 vCPUs (Intel Xeon).", "PBEsol+U single point, 2 runs (10 atoms, 12 k-points, spin-polarised): 8 to 12 s each on 4 vCPUs (Intel Xeon).", "PBEsol+U search for the lowest filling of the orbitals (10 atoms, 12 k-points, spin-polarised, light settings): 62 s on 4 vCPUs (Intel Xeon).", "r²SCAN+rVV10 single point with independent-particle optics (10 atoms, 144 k-points, 72-point k-mesh for the optics, 142 bands, k·p interpolation between the k-points, spin-polarised): 57 s on 16 vCPUs (Intel Xeon).", "r²SCAN+rVV10 single point with independent-particle optics (10 atoms, 144 k-points, 1 k-point for the optics, 36 empty bands, spin-polarised): 49 s on 16 vCPUs (Intel Xeon).", "Together these used 69 vCPU-minutes."]}}